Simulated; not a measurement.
{"formula": "MnCu6Al", "space_group": "P-6m2", "property": "relaxed structure and formation energy", "method": {"name": "r²SCAN", "program": "dft", "known_error": "On magnetic metals in our tests, it missed measured formation enthalpies by 0.08 eV per atom and volumes by 2% on average. Its competing phases and elements may have used any of our builds. Put on one zero, their energies agreed within 0.13 meV per atom in nine of ten, but about one magnetic run in fifty ended in another state."}, "notes": ["A learned potential took the relaxation's first steps, and DFT finished it. No distortion of lower symmetry was looked for, except any that an order of spins or orbitals brings, so the crystal may be unstable against one.", "The hull is built from a list of measured and predicted phases of these elements, in the same method. Most of those were relaxed by a learned potential and then loosely by DFT, which in a few left the potential's cell as it was.", "In our tests the cohesive energies of 22 transition metals missed by 0.4 eV per atom on average, and a compound carries its elements' errors in proportion.", "The states at the Fermi level are averaged over about 0.1 eV.", "A label such as Cu1 counts that element's sites, in the structure's order.", "The formation energy is relative to antiferromagnetic δ-Mn (lower in r²SCAN than its usual form), fcc Cu and fcc Al.", "Our list of phases has no other structure of this formula, so none was compared.", "r²SCAN can give a metal moments that are too large, or that the real one lacks, and can choose the wrong order."], "caution": "Some of these results are doubtful; see the notes after them.", "structure": {"cell": {"a": 5.165, "c": 4.224}, "sites": [["Mn", "1a", 0, 0, 0], ["Cu", "3j", 0.5015, 0.4985, 0], ["Cu", "3k", 0.8308, 0.1692, 0.5], ["Al", "1d", "1/3", "2/3", 0.5]], "relaxed_in": "r²SCAN", "before_relaxation": {"source": "a calculated one from the Alexandria database", "space_group": "P-6m2", "cell": {"a": 5.192, "c": 4.294}, "sites": [["Mn", "1a", 0, 0, 0], ["Cu", "3j", 0.5007, 0.4993, 0], ["Cu", "3k", 0.8324, 0.1676, 0.5], ["Al", "1d", "1/3", "2/3", 0.5]]}}, "values": {"formation_energy_eV_per_atom": -0.1, "energy_above_hull_meV_per_atom": 25, "cohesive_energy_eV_per_atom": 3.87, "band_gap_eV": 0.0, "states_at_fermi_level_per_eV_per_atom": 0.3, "unenhanced_sommerfeld_coefficient_mJ_per_K2_per_mol_of_atoms": 0.7, "density_g_per_cm3": 7.88, "volume_Å3_per_atom": 12.2, "magnetic_order": "antiferromagnetic", "kind_of_order_is_decided_in_this_method": true, "net_moment_μB_per_formula_unit": 0.0, "dimensions_of_bonding": 3, "is_polar": false, "nearest_neighbours_Å": {"Cu–Cu": 2.54, "Cu–Al": 2.58, "Mn–Cu": 2.58}, "neighbours": {"Mn": "12 Cu (6 at 2.58 and 6 at 2.60 Å) [anticuboctahedron]", "Cu1": "8 Cu (2 at 2.56, 4 at 2.57 and 2 at 2.61 Å), 2 Mn at 2.58 Å and 2 Al at 2.59 Å [anticuboctahedron]", "Cu2": "8 Cu (2 at 2.54, 4 at 2.57 and 2 at 2.62 Å), 2 Al at 2.58 Å and 2 Mn at 2.60 Å [anticuboctahedron]", "Al": "12 Cu (6 at 2.58 and 6 at 2.59 Å) [anticuboctahedron]"}, "shortest_distances_of_other_pairs_Å": {"Mn–Al": 3.65}, "lowest_mixture_of_other_formulas": [{"formula": "Cu5Al", "space_group": "P-62m", "share_of_atoms": 0.375, "formation_energy_eV_per_atom": -0.137, "structure_is_from": "Alexandria"}, {"formula": "Mn2Cu3Al", "space_group": "R-3m", "share_of_atoms": 0.375, "formation_energy_eV_per_atom": -0.197, "structure_is_from": "the Materials Project"}, {"formula": "Cu", "share_of_atoms": 0.25}], "energy_above_that_mixture_meV_per_atom": 25}, "notes_on_the_results": {"notes": ["A non-collinear magnetic order, of which none was calculated, is likely to be lower.", "In its magnetic order, a distortion strains the crystal by up to 0.4% and shifts atoms by up to 0.02 Å, which is averaged out in the structure that is given.", "Its electrons could fill whole bands, but these overlap the next by at least 1.19 eV."]}, "run_times": {"relaxation_and_ground_state": ["The learned potential PET-OMat, first guess at the structure, which DFT may not use (8 atoms): 9 s on 4 vCPUs (AMD EPYC).", "r²SCAN single point, 6 runs (spin-polarised): from 11 s (8 atoms, 150 k-points) to 36 s (16 atoms, 320 k-points, light settings) on 4 vCPUs (AMD EPYC), summing to 2.2 min.", "r²SCAN single point, 4 runs (16 atoms, spin-polarised): from 17 s (288 k-points, light settings) to 39 s (500 k-points) on 16 vCPUs (AMD EPYC), summing to 1.8 min.", "r²SCAN relaxation, 3 runs (spin-polarised): from 10 s (8 atoms, 441 k-points, 5 steps) to 66 s (16 atoms, 500 k-points, 5 steps) on 16 vCPUs (AMD EPYC), summing to 99 s.", "r²SCAN single point (16 atoms, 500 k-points, spin-polarised): 2.6 min on 16 vCPUs (AMD EPYC).", "r²SCAN relaxation (16 atoms, 500 k-points, spin-polarised, 5 steps): 9.5 min on 32 vCPUs (AMD EPYC).", "r²SCAN single point with band energies (16 atoms, 500 k-points, bands at 228 k-points, spin-polarised): 80 s on 16 vCPUs (AMD EPYC).", "Together these used 7.2 vCPU-hours."]}}